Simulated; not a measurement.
{"formula": "Fe4Pd15Zn", "space_group": "P4/mmm", "property": "magnetocrystalline anisotropy and orbital moments", "method": {"name": "r²SCAN with spin–orbit coupling, in the projected form, by second variation, summed by tetrahedra", "program": "dft", "known_error": "On 20 ferromagnetic metals in our tests, given their measured structures and orders, it had the measured easy direction for 16 and the anisotropy constant within a factor of two for 10, but another order can reverse its sign. r²SCAN has no unique form for spins that can tilt. On 60 random magnets with small cells, in the DFT code but with smearing, older PAW data and coarser k-meshes, the spin–orbit part in its multicollinear form, which we trust less, differed from the projected form's by a median of 21%, and had the other sign for 6. In the projected form, second variation came within 10% of self-consistent runs for 56 of the 58 of those that had both."}, "notes": ["The anisotropy is for 0 K, and includes the dipolar energy. We haven't tested the orbital moments against measurements.", "An element's sites are numbered as they come in the structure.", "The remaining notes are on the crystal's structure and ground state.", "r²SCAN puts the magnetic metals Cr, Fe and Co too low in energy beside many of their compounds, so one that has been made can seem unstable, most of all where that element is among its competing phases.", "r²SCAN can give a metal moments that are too large, or that the real one lacks, and can choose the wrong order."], "structure": {"cell": {"a": 3.863, "c": 19.299}, "sites": [["Fe", "2g", 0, 0, 0.1979], ["Fe", "2g", 0, 0, 0.3999], ["Pd", "1c", 0.5, 0.5, 0], ["Pd", "2e", 0, 0.5, 0.5], ["Pd", "2h", 0.5, 0.5, 0.2014], ["Pd", "2h", 0.5, 0.5, 0.4003], ["Pd", "4i", 0, 0.5, 0.1018], ["Pd", "4i", 0, 0.5, 0.3007], ["Zn", "1a", 0, 0, 0]], "relaxed_in": "r²SCAN", "starting_structure": "a calculated one from the Alexandria database"}, "values": {"anisotropy_constant_MJ_per_m3": -0.18, "anisotropy_energy_meV_per_magnetic_atom": -0.083, "easy_plane_at_right_angles_to": "c", "direction_is_clear_of_the_k_point_error": true, "field_that_turns_it_out_of_the_plane_T": 0.63, "spin_magnetisation_T": 0.73, "orbital_moments_μB": {"spins along c": {"Fe1": 0.061, "Fe2": 0.067, "Pd1": 0.011, "Pd2": 0.034, "Pd3": 0.035, "Pd4": 0.037, "Pd5": 0.027, "Pd6": 0.034}, "spins along [110]": {"Fe1": 0.061, "Fe2": 0.066, "Pd1": 0.018, "Pd2": 0.036, "Pd3": 0.032, "Pd4": 0.035, "Pd5": 0.027, "Pd6": 0.035}}}, "ground_state": {"method": "r²SCAN", "program": "dft", "energy_above_hull_meV_per_atom": 14, "magnetic_order": "ferromagnetic"}, "notes_on_the_results": {"notes": ["Spin–orbit coupling is added to the collinear state by second variation. In r²SCAN the spin moments within atomic spheres are Fe1 3.54, Fe2 3.56, Pd1 0.16, Pd2 0.35, Pd3 0.34, Pd4 0.35, Pd5 0.28, Pd6 0.35 μB. The magnetic atoms are taken to be those of Fe1 and Fe2.", "The spins lie in the plane at right angles to c. Along c they cost 0.083 meV per magnetic atom more, so K = −0.185 MJ/m³, to within about 0.053 from the k-points and how they are summed.", "In meV per magnetic atom, the energy along [110] less that along c is made of −0.0385 from spin–orbit coupling in second variation with smearing, −0.0257 from removing the smearing and −0.0189 from the dipolar fields between the atoms (without a sample's shape). Half the change in each element's spin–orbit energy is Fe +0.0064, Pd −0.0448, Zn −0.0007. That splits what two elements cause together equally between them, and would add up to the first part if second order were exact. The shares leave out what removing the smearing adds, so they are at best a rough guide to which element causes the anisotropy.", "Orbital moments are means over a site's atoms, projected on orthogonalised (Löwdin) atomic orbitals, in second variation, and positive where parallel to the atom's spin.", "As a magnet it has no easy axis, and so no magnetic hardness.", "The dipolar part is summed over the spin density of the run without spin–orbit coupling. It leaves out each atom's field on itself, taking an atom to be all the points that lie nearest to it.", "In its projected form, r²SCAN sees the spin density only along the direction that is being tested, so a tilt of the spins away from that direction has no exchange field.", "The finest k-mesh has 1,296 points. The directions' energies are summed on it by tetrahedra, which have no smearing but converge more slowly with the k-mesh. The density, the spin and orbital moments and the elements' shares have a Gaussian smearing of 0.1 eV. The PAW data and the cutoff, of 561 eV, are the defaults of the DFT code."]}, "run_times": {"this_property": ["r²SCAN single point (20 atoms, 162 k-points, spin-polarised): 1.8 min on 8 vCPUs (Intel Xeon).", "NumPy and SciPy, dipolar sum over the spin density: 13 s on 8 vCPUs (Intel Xeon).", "r²SCAN single point with force-theorem magnetic anisotropy, continued from the converged state, 2 runs (20 atoms, 162 k-points, spin-polarised): 2.6 min and 6.4 min (1,296-point k-mesh for the non-self-consistent bands) on 8 vCPUs (Intel Xeon).", "Together these used 88 vCPU-minutes."]}}